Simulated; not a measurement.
{"formula": "Zn3CrN4", "space_group": "Pmn2_1", "property": "relaxed structure and formation energy", "method": {"name": "r²SCAN", "program": "dft", "known_error": "On compounds other than oxides and halides in our tests, it missed measured formation enthalpies by 0.06 eV per atom and volumes by 1.6% on average. Its competing phases and elements may have used any of our builds. Put on one zero, their energies agreed within 0.13 meV per atom in nine of ten, but about one magnetic run in fifty ended in another state."}, "notes": ["A learned potential took the relaxation's first steps, and DFT finished it. No distortion of lower symmetry was looked for, except any that an order of spins or orbitals brings, so the crystal may be unstable against one.", "The hull is built from a list of measured and predicted phases of these elements, in the same method. Most of those were relaxed by a learned potential and then loosely by DFT, which in a few left the potential's cell as it was.", "In our tests the cohesive energies of 22 transition metals missed by 0.4 eV per atom on average, and a compound carries its elements' errors in proportion.", "A label such as Zn1 counts that element's sites, in the structure's order.", "The formation energy is relative to hcp Zn, antiferromagnetic bcc Cr and N₂ molecules.", "Our list of phases has no other structure of this formula, so none was compared.", "The gap in r²SCAN is typically 20 to 30% too narrow, by our tests."], "structure": {"cell": {"a": 6.318, "b": 5.481, "c": 5.21}, "sites": [["Zn", "2a", 0, 0.1594, 0], ["Zn", "4b", 0.248, 0.3296, 0.4973], ["Cr", "2a", 0, 0.8273, 0.5013], ["N", "2a", 0, 0.1265, 0.6131], ["N", "2a", 0, 0.8252, 0.1707], ["N", "4b", 0.2284, 0.6779, 0.6124]], "relaxed_in": "r²SCAN", "before_relaxation": {"source": "a calculated one from the Alexandria database", "space_group": "Pmn2_1", "cell": {"a": 6.392, "b": 5.549, "c": 5.28}, "sites": [["Zn", "2a", 0, 0.1588, 0], ["Zn", "4b", 0.248, 0.3297, 0.4971], ["Cr", "2a", 0, 0.8273, 0.5017], ["N", "2a", 0, 0.1262, 0.6136], ["N", "2a", 0, 0.825, 0.1717], ["N", "4b", 0.2283, 0.678, 0.6128]]}}, "values": {"formation_energy_eV_per_atom": -0.272, "energy_above_hull_meV_per_atom": 0, "cohesive_energy_eV_per_atom": 3.65, "band_gap_eV": 1.3, "gap_is_direct": false, "least_direct_gap_eV": 1.72, "density_g_per_cm3": 5.6, "volume_Å3_per_atom": 11.28, "magnetic_order": "none", "dimensions_of_bonding": 3, "is_polar": true, "nearest_neighbours_Å": {"Cr–N": 1.72, "Zn–N": 2.01}, "neighbours": {"Zn1": "4 N (3 at 2.02 and 1 at 2.04 Å) [ZnN₄ tetrahedron, angles 106 to 116°]", "Zn2": "4 N (3 at 2.01 and 1 at 2.02 Å) [ZnN₄ tetrahedron, angles 104 to 113°]", "Cr": "4 N (1 at 1.72, 1 at 1.74 and 2 at 1.76 Å) [CrN₄ tetrahedron]", "N1": "1 Cr at 1.74 Å and 3 Zn (2 at 2.01 and 1 at 2.02 Å)", "N2": "1 Cr at 1.72 Å and 3 Zn (2 at 2.02 and 1 at 2.04 Å)", "N3": "1 Cr at 1.76 Å and 3 Zn (2 at 2.01 and 1 at 2.02 Å)"}, "shortest_distances_of_other_pairs_Å": {"Zn–Zn": 3.12, "Zn–Cr": 3.15}, "lowest_mixture_of_other_formulas": [{"formula": "Zn3N2", "space_group": "Ia-3", "share_of_atoms": 0.625, "formation_energy_eV_per_atom": -0.029, "structure_is_from": "the Materials Project"}, {"formula": "CrN", "space_group": "Fm-3m", "share_of_atoms": 0.25, "formation_energy_eV_per_atom": -0.862, "structure_is_from": "the Materials Project"}, {"formula": "N2", "space_group": "Pa-3", "share_of_atoms": 0.125, "formation_energy_eV_per_atom": -0.016, "structure_is_from": "the Materials Project"}], "energy_above_that_mixture_meV_per_atom": -36}, "notes_on_the_results": {"notes": ["Through its 4 N, each Zn shares corners with 8 Zn (Zn–N–Zn 101 to 106°) and 4 Cr. Through its 4 N, Cr shares corners with 12 Zn.", "The relaxed crystal is itself among the listed phases, one from Alexandria.", "No moments survive from a start with parallel spins.", "The band gap is indirect, from the zone-boundary point k = (0, 0.5, 0) to the zone-boundary point k = (0.5, 0.5, 0.5). The least direct gap lies at the zone-boundary point k = (0, 0.5, 0). Here k is in the reciprocal axes of the conventional cell."]}, "run_times": {"relaxation_and_ground_state": ["The learned potential PET-OMat, first guess at the structure, which DFT may not use (16 atoms): 12 s on 4 vCPUs (AMD EPYC).", "r²SCAN single point, 2 runs (16 atoms): 12 s (54 k-points, spin-polarised) and 17 s (200 k-points) on 4 vCPUs.", "r²SCAN relaxation (16 atoms, 54 k-points, 5 steps): 10 s on 4 vCPUs (AMD EPYC 9R45).", "r²SCAN single point with band energies (16 atoms, 54 k-points, bands at 94 k-points): 7 s on 16 vCPUs (AMD EPYC).", "r²SCAN single point with band energies, 2 runs (16 atoms, 54 k-points): 7 s (bands at 10 k-points) and 13 s (bands at 48 k-points) on 4 vCPUs.", "Together these used 6.6 vCPU-minutes."]}}